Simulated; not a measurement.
{"formula": "ZnGeF6", "space_group": "R-3", "property": "lattice thermal conductivity", "of": {"temperature_K": 600}, "method": {"name": "the phonons' Boltzmann equation with three-phonon, four-phonon and isotope scattering, and wave-like tunnelling between branches, on forces from r²SCAN", "program": "The DFT code, phono3py 4.13 and FourPhonon 1.3, with our own scripts for the force constants", "known_error": "In our test of r²SCAN near 300 K on 7 crystals with such strongly damped phonons, it was typically a factor of 1.4 from the measured value, and mostly too low."}, "notes": ["The crystal is taken as perfectly ordered, and any mixing of its elements on one kind of site, as in a solid solution, would usually lower the conductivity, and greatly if their masses differ widely.", "The conductivity is a mean over directions, for the perfect lattice as it is at 0 K, whether or not that survives to this temperature.", "The force constants were fitted to the forces in 170 randomly displaced supercells, with Born charges found by perturbation theory with r²SCAN.", "The strongest bonds set the cubic forces' share, which says little of a loosely held atom.", "The carriers' medians are weighted by the heat that each mode carries, and that of the free path needn't be the product of the other two. These medians follow whichever modes still carry the heat, so more scattering can raise them.", "Branches are counted from the lowest at each wavevector.", "The phonons' mesh has 1,089 wavevectors, and a listed mode's share of the heat is that of all its equivalent wavevectors together. The modes nearest Γ also stand for the longer waves that the mesh misses, so their shares, and those of the lowest frequencies, depend on the mesh. The four-phonon rates are sampled at random, so the lifetime and share of a mode that is scattered mostly that way can be far off.", "Tunnelling between branches is in the conductivity, and is left out of the shares of the heat and of the medians.", "Wavevectors q are in the reciprocal axes of the conventional cell.", "The remaining notes are on the crystal's structure and ground state.", "The gap of a halide in r²SCAN is typically 25 to 35% too narrow, by our tests."], "caution": "Some of these results are doubtful; see the notes after them.", "values": {"conductivity_W_per_m_K": 2.9, "conductivity_by_axis_W_per_m_K": {"a": 2.6, "b": 2.6, "c": 3.4}, "isotopically_pure_conductivity_W_per_m_K": 2.9, "conductivity_in_100_nm_grains_W_per_m_K": 2.5, "conductivity_by_axis_within_one_100_nm_grain_W_per_m_K": {"a": 2.3, "b": 2.3, "c": 3.0}, "frequency_below_which_heat_is_carried_in_100_nm_grains_cm-1": {"50%": 68, "90%": 215}, "percent_of_heat_by_the_lowest_three_branches_in_100_nm_grains": 83, "lattice_thermal_diffusivity_mm2_per_s": 0.87, "isochoric_heat_capacity_MJ_per_m3_K": 3.31, "heat_carriers": {"median_free_path_nm": 8.2, "median_speed_km_per_s": 3.0, "median_lifetime_ps": 2.9, "percent_of_heat_capacity_that_carries_half_the_heat": 1.5}, "frequency_below_which_heat_is_carried_cm-1": {"50%": 63, "90%": 175}, "percent_of_heat_by_frequency_cm-1": {"0 to 50": 39, "50 to 100": 44, "100 to 150": 5, "150 to 200": 3, "200 to 250": 1, "250 to 300": 0, "300 to 350": 1, "350 to 400": 1, "over 400": 4}, "percent_of_heat_by_branch": {"1": 37, "2": 32, "3": 16, "4": 1, "5": 1, "6": 2, "7 to 24": 10}, "modes_that_carry_the_most_heat": [{"branch": 1, "at": "q = (1/11, 0, 0)", "equivalent_wavevectors": 6, "frequency_cm-1": 19, "speed_km_per_s": 3.8, "lifetime_ps": 24, "percent_of_heat": 5.7}, {"branch": 2, "at": "q = (1/11, 0, 0)", "equivalent_wavevectors": 6, "frequency_cm-1": 22, "speed_km_per_s": 4.4, "lifetime_ps": 16, "percent_of_heat": 5.0}, {"branch": 3, "at": "q = (1/11, 0, 0)", "equivalent_wavevectors": 6, "frequency_cm-1": 31, "speed_km_per_s": 5.1, "lifetime_ps": 7.3, "percent_of_heat": 3.1}, {"branch": 2, "at": "q = (0, 1/11, 1/3)", "equivalent_wavevectors": 6, "frequency_cm-1": 30, "speed_km_per_s": 3.6, "lifetime_ps": 12, "percent_of_heat": 2.5}, {"branch": 3, "at": "q = (0, 0, 1/3)", "equivalent_wavevectors": 2, "frequency_cm-1": 41, "speed_km_per_s": 4.8, "lifetime_ps": 10, "percent_of_heat": 1.8}, {"branch": 1, "at": "q = (0, 1/11, 1/3)", "equivalent_wavevectors": 6, "frequency_cm-1": 25, "speed_km_per_s": 2.5, "lifetime_ps": 16, "percent_of_heat": 1.7}, {"branch": 1, "at": "q = (1/11, 0, 1/3)", "equivalent_wavevectors": 6, "frequency_cm-1": 23, "speed_km_per_s": 2.1, "lifetime_ps": 20, "percent_of_heat": 1.5}, {"branch": 2, "at": "q = (1/11, 1/11, 1/3)", "equivalent_wavevectors": 6, "frequency_cm-1": 38, "speed_km_per_s": 3.5, "lifetime_ps": 8.2, "percent_of_heat": 1.3}], "heat_capacity_weighted_anharmonic_linewidth_percent_of_frequency": 6.5, "cubic_forces_at_classical_thermal_displacements_percent_of_harmonic": 23, "four_phonon_percent_of_heat_carrying_phonons_scattering": 20, "tunnelling_percent_of_conductivity": 17}, "structure": {"cell": {"a": 4.96, "c": 13.279}, "sites": [["Zn", "3a", 0, 0, 0], ["Ge", "3b", 0, 0, 0.5], ["F", "18f", 0.0226, 0.3869, 0.2451]], "relaxed_in": "r²SCAN", "starting_structure": "a calculated one, made by putting other elements into a structure from the Materials Project or the Crystallography Open Database and relaxing it with the learned potential PET-OMat"}, "ground_state": {"method": "r²SCAN", "program": "dft", "energy_above_hull_meV_per_atom": 0, "magnetic_order": "none"}, "notes_on_the_results": {"notes": ["The conductivity would be 21% higher without four-phonon scattering, and 1% higher in the relaxation-time approximation.", "Our own correction for the longest sound waves, which phono3py's mesh samples poorly, gives 9% of the conductivity.", "The grains' walls are taken to scatter every phonon. The conductivity in grains includes 0.50 W/(m K) of tunnelling, which was calculated again with the walls' scattering added to the modes' widths. The values by axis within one grain include tunnelling.", "Tunnelling isn't calculated again for the mean values without four-phonon scattering and with one isotope of each element, but is held at 0.50 W/(m K).", "By the fitted force constants, the lowest optical mode at Γ is 131 cm⁻¹, with 100% of its kinetic energy on F; and the lowest mode of the waves that double the cell, at q = (0, 1/2, 1), is 68 cm⁻¹, with 35% of its kinetic energy on F, 34% on Zn and 31% on Ge. A mode can be low because its atoms are heavy, so these shares needn't show which atom is held most loosely.", "At 600 K its phonons are strongly damped. Heat then also shifts their frequencies, which is left out, and can change the value by a third or more.", "A separate calculation of its harmonic spectrum, by frozen waves, found no imaginary mode at its own wavevectors."]}, "run_times": {"this_property": ["Drawing of randomly displaced supercells: 2 s on 4 vCPUs (AMD EPYC).", "r²SCAN single point, 174 runs: from 7 s (24 atoms, 12 k-points) to 22 s (40 atoms, 12 k-points) on 4 vCPUs (AMD EPYC), summing to 38 min.", "r²SCAN DFPT permittivity and Born charges with their ground state (8 atoms, 100 k-points, further k-points of its own for the field's response): 11 s on 4 vCPUs (AMD EPYC).", "phono3py and FourPhonon, phonon Boltzmann transport with three-phonon scattering and randomly sampled four-phonon processes, after a fit of force constants to given forces (8 atoms, 1,089 three-phonon q-points): 3.2 min on 16 vCPUs (AMD EPYC).", "Together these used 3.4 vCPU-hours."]}}